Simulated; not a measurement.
{"material": "SnSe₂ on HfSeS", "family": "stacked monolayers of unlike semiconductors", "design": {"first": "HfSeS", "second": "SnSe2"}, "what": "The band offsets of one monolayer on another. The barrier for an electron is the second sheet's conduction edge less the first's, and for a hole the first's valence edge less the second's. Where a sheet's two faces are of different elements, the one named last faces the other sheet. A polar sheet's free structure may be given either way up. No sheet's stability was tested. Structures are Cartesian, in Å.", "method": "Each free sheet is relaxed in r²SCAN+rVV10 within its structure type, after a rough relaxation in PBEsol. Its band edges against the vacuum are HSE06's, with r²SCAN's shift by spin–orbit coupling. A slightly strained common cell, relaxed in r²SCAN+rVV10, adds the dipole that joining makes. It stands for a twisted or incommensurate stack, on which the spacing and binding depend. The sheets' mixing of states and screening of each other are left out, as are excitons, and an alloy is one ordered cell. All is in VASP, without spin polarisation.", "check_against_measurements": {"summary": "No barrier for electrons was scored against a measurement in this family. Five between dichalcogenides of Mo, W or Pt were missed by 0.07 eV on average (Baranowski 2017, Li 2021, Catanzaro 2023, Zhao 2024, Zhang 2025). The one that was found for another sheet, from MoS₂ into BN, is converted from two measurements for holes that disagree (Xing 2020, Huberich 2026), and the calculation is 1.3 eV under their mean. The barrier for holes failed its check, mostly through doubtful measurements that it missed by up to 2.8 eV, as from WSe₂ into SnS₂ (Zribi 2019). It was 0.4 to 0.5 eV too small into BN from three dichalcogenides (Ulstrup 2019, Sushko 2020, Magorrian 2022), and 0.4 too large from MoSe₂ into PbI₂ (Xiao 2020). From WS₂ into GaS it is 0.97 eV, against 0.58 for stoichiometric GaS and 0.92 for a sulphur-poor film (Lu 2021). The least change below is a guess from those misses. No binding energy was checked.", "properties": {"barrier for electrons": {"bar": "unchecked", "least_change_taken_as_resolved": "0.6 eV"}}, "failed": {"barrier for holes": "an error in a change of 1.12 eV, against a bar of 0.35 and 1.07 for predicting no change, mostly through three doubtful measurements among nine"}}, "caution": "Some of these results are doubtful; see the notes after them.", "first": {"name": "HfSeS", "formula": "HfSeS", "structure_type": "octahedra, like CdI₂", "edges_against_the_facing_vacuum_eV": {"r2SCAN": {"valence": -6.076, "conduction": -4.917}, "HSE06": {"valence": -6.325, "conduction": -4.769}, "HSE06_with_spin_orbit_shift": {"valence": -6.178, "conduction": -4.767}}, "edges_in_this_cell's_zone": ["Γ", "M"], "gap_eV": 1.411, "least_direct_gap_eV": 2.289, "vacuum_rise_from_far_to_facing_side_eV": -0.069, "before_relaxing": {"symbols": ["S", "Hf", "Se"], "cell": [[3.6465, 0.0, 0.0], [-1.82325, 3.157962, 0.0], [0.0, 0.0, 17.129279]], "positions": [[-0.0, 2.105308, 7.0], [0.0, 0.0, 8.438812], [1.82325, 1.052654, 10.129279]]}, "relaxed": {"symbols": ["S", "Hf", "Se"], "cell": [[3.689182, 0.0, 0.0], [-1.844591, 3.194925, 0.0], [0.0, 0.0, 16.992775]], "positions": [[-0.0, 2.12995, 7.0], [-0.0, 0.0, 8.385896], [1.844591, 1.064975, 9.992775]]}}, "second": {"name": "SnSe2", "formula": "SnSe2", "structure_type": "octahedra, like CdI₂", "edges_against_the_facing_vacuum_eV": {"r2SCAN": {"valence": -6.34, "conduction": -5.214}, "HSE06": {"valence": -6.574, "conduction": -5.08}, "HSE06_with_spin_orbit_shift": {"valence": -6.52, "conduction": -5.068}}, "edges_in_this_cell's_zone": ["Γ", "M"], "gap_eV": 1.452, "least_direct_gap_eV": 1.83, "vacuum_rise_from_far_to_facing_side_eV": -0.0, "before_relaxing": {"symbols": ["Se", "Sn", "Se"], "cell": [[3.7037, 0.0, 0.0], [-1.85185, 3.207498, 0.0], [0.0, 0.0, 16.922763]], "positions": [[-0.0, 2.138332, 7.0], [0.0, 0.0, 8.461381], [1.85185, 1.069166, 9.922763]]}, "relaxed": {"symbols": ["Se", "Sn", "Se"], "cell": [[3.819432, 0.0, 0.0], [-1.909716, 3.307725, 0.0], [0.0, 0.0, 17.158352]], "positions": [[-0.0, 2.20515, 7.0], [-0.0, 0.0, 8.579176], [1.909716, 1.102575, 10.158352]]}}, "alignment": "type II, with electrons in SnSe₂ and holes in HfSeS, 1.08 eV apart", "barriers_from_first_into_second_eV": {"electron": -0.328, "hole": 0.368}, "stack": {"principal_strains": [[-0.0027, -0.0027], [0.0027, 0.0027]], "spacing_A": 3.382, "rigid_binding_meV_per_A2": 13.06, "rise_of_second_sheet_by_the_dipole_eV": -0.026, "before_relaxing": {"symbols": ["S", "Hf", "Se", "S", "Hf", "Se", "S", "Hf", "Se", "S", "Hf", "Se", "S", "Hf", "Se", "S", "Hf", "Se", "S", "Hf", "Se", "S", "Hf", "Se", "S", "Hf", "Se", "S", "Hf", "Se", "S", "Hf", "Se", "S", "Hf", "Se", "S", "Hf", "Se", "Se", "Sn", "Se", "Se", "Sn", "Se", "Se", "Sn", "Se", "Se", "Sn", "Se", "Se", "Sn", "Se", "Se", "Sn", "Se", "Se", "Sn", "Se", "Se", "Sn", "Se", "Se", "Sn", "Se", "Se", "Sn", "Se", "Se", "Sn", "Se", "Se", "Sn", "Se"], "cell": [[13.266264, 0.0, 0.0], [6.633133, 11.488922, 0.0], [0.0, 0.0, 23.490127]], "positions": [[11.735542, 9.13222, 9.992775], [10.204819, 10.605159, 8.606879], [9.694578, 8.543044, 7.0], [15.307229, 8.248457, 9.992775], [13.776506, 9.721395, 8.606879], [13.266265, 7.659281, 7.0], [5.612651, 7.364693, 9.992775], [17.348192, 8.837632, 8.606879], [16.837951, 6.775518, 7.0], [9.184337, 6.48093, 9.992775], [7.653615, 7.953869, 8.606879], [7.143373, 5.891755, 7.0], [12.756024, 5.597167, 9.992775], [11.225301, 7.070106, 8.606879], [10.71506, 5.007992, 7.0], [3.061446, 4.713404, 9.992775], [14.796988, 6.186343, 8.606879], [14.286746, 4.124228, 7.0], [6.633132, 3.829641, 9.992775], [5.10241, 5.302579, 8.606879], [4.592169, 3.240465, 7.0], [10.204819, 2.945877, 9.992775], [8.674096, 4.418816, 8.606879], [8.163855, 2.356702, 7.0], [13.776505, 2.062114, 9.992775], [12.245783, 3.535053, 8.606879], [11.735542, 1.472939, 7.0], [4.081928, 1.178351, 9.992775], [2.551205, 2.65129, 8.606879], [2.040964, 0.589175, 7.0], [7.653614, 0.294588, 9.992775], [6.122891, 1.767526, 8.606879], [12.245783, 11.194334, 7.0], [17.858433, 10.899746, 9.992775], [9.694578, 0.883763, 8.606879], [15.81747, 10.310571, 7.0], [8.163856, 10.015983, 9.992775], [0.0, 0.0, 8.606879], [6.122892, 9.426808, 7.0], [4.732089, 7.829281, 16.490127], [16.892831, 9.744101, 14.910951], [15.787309, 7.829281, 13.331775], [11.365221, 7.829281, 16.490127], [10.259699, 9.744101, 14.910951], [9.154177, 7.829281, 13.331775], [14.681787, 5.914461, 16.490127], [13.576265, 7.829281, 14.910951], [12.470743, 5.914461, 13.331775], [8.048655, 5.914461, 16.490127], [6.943133, 7.829281, 14.910951], [5.837611, 5.914461, 13.331775], [11.365221, 3.999641, 16.490127], [10.259699, 5.914461, 14.910951], [9.154176, 3.999641, 13.331775], [1.415522, 2.08482, 16.490127], [13.576265, 3.999641, 14.910951], [12.470742, 2.08482, 13.331775], [4.732088, 3.999641, 16.490127], [3.626566, 5.914461, 14.910951], [2.521044, 3.999641, 13.331775], [8.048654, 2.08482, 16.490127], [6.943132, 3.999641, 14.910951], [5.83761, 2.08482, 13.331775], [11.36522, 0.17, 16.490127], [10.259698, 2.08482, 14.910951], [9.154176, 0.17, 13.331775], [4.732088, 0.17, 16.490127], [3.626566, 2.08482, 14.910951], [2.521044, 0.17, 13.331775], [14.681787, 9.744101, 16.490127], [6.943132, 0.17, 14.910951], [12.470743, 9.744101, 13.331775], [8.048655, 9.744101, 16.490127], [0.31, 0.17, 14.910951], [5.837611, 9.744101, 13.331775]]}, "relaxed": {"symbols": ["S", "Hf", "Se", "S", "Hf", "Se", "S", "Hf", "Se", "S", "Hf", "Se", "S", "Hf", "Se", "S", "Hf", "Se", "S", "Hf", "Se", "S", "Hf", "Se", "S", "Hf", "Se", "S", "Hf", "Se", "S", "Hf", "Se", "S", "Hf", "Se", "S", "Hf", "Se", "Se", "Sn", "Se", "Se", "Sn", "Se", "Se", "Sn", "Se", "Se", "Sn", "Se", "Se", "Sn", "Se", "Se", "Sn", "Se", "Se", "Sn", "Se", "Se", "Sn", "Se", "Se", "Sn", "Se", "Se", "Sn", "Se", "Se", "Sn", "Se", "Se", "Sn", "Se"], "cell": [[13.266264, 0.0, 0.0], [6.633133, 11.488922, 0.0], [0.0, 0.0, 23.537464]], "positions": [[11.732685, 9.128162, 9.996564], [10.204154, 10.604797, 8.611271], [9.692069, 8.542587, 7.000862], [15.303008, 8.250878, 9.992214], [13.775906, 9.720926, 8.610088], [13.265638, 7.659461, 7.0], [5.613054, 7.367102, 10.003118], [17.347988, 8.837849, 8.610886], [16.838375, 6.776149, 7.000619], [9.184452, 6.477828, 10.001975], [7.653374, 7.954228, 8.611263], [7.143133, 5.891633, 7.000948], [12.758321, 5.595797, 9.989741], [11.22536, 7.069879, 8.610046], [10.714331, 5.007277, 7.00083], [3.063616, 4.717177, 9.994864], [14.796797, 6.186624, 8.609685], [14.28814, 4.122386, 7.000537], [6.633538, 3.830486, 10.005997], [5.10212, 5.303007, 8.610557], [4.592658, 3.240418, 7.000892], [10.205564, 2.942967, 10.002831], [8.674156, 4.41898, 8.610718], [8.163423, 2.356638, 7.001104], [13.781127, 2.062283, 10.001922], [12.246233, 3.534853, 8.610505], [11.736178, 1.472707, 7.0008], [4.082029, 1.180093, 10.004798], [2.550891, 2.651225, 8.610587], [2.040996, 0.588269, 7.000785], [7.650506, 0.294146, 10.003348], [6.12256, 1.76743, 8.610859], [12.245182, 11.194487, 7.001094], [17.857203, 10.901296, 10.005363], [9.69482, 0.88347, 8.610882], [15.81795, 10.312795, 7.00085], [8.163232, 10.014644, 10.00717], [-6e-06, -0.000169, 8.611436], [6.12258, 9.42754, 7.000795], [4.732667, 7.830025, 16.537305], [16.893131, 9.745592, 14.961011], [15.791472, 7.82463, 13.389546], [11.364806, 7.830359, 16.537432], [10.25746, 9.743565, 14.960857], [9.155737, 7.83448, 13.38178], [14.681896, 5.91384, 16.537464], [13.575706, 7.82931, 14.963075], [12.469189, 5.918108, 13.390972], [8.048957, 5.915406, 16.536577], [6.942565, 7.830192, 14.959944], [5.839624, 5.910784, 13.38078], [11.365437, 3.999537, 16.53691], [10.259444, 5.914542, 14.960705], [9.152222, 4.002385, 13.381451], [1.414619, 2.084147, 16.537337], [13.576811, 3.998501, 14.962403], [12.464794, 2.08464, 13.382062], [4.731295, 3.999524, 16.53638], [3.628054, 5.915673, 14.961237], [2.516567, 3.995759, 13.386665], [8.048958, 2.084857, 16.536], [6.942563, 3.999995, 14.958559], [5.837654, 2.084686, 13.380179], [11.366509, 0.168901, 16.537156], [10.260568, 2.084247, 14.95936], [9.157609, 0.168661, 13.380569], [4.731398, 0.169146, 16.536578], [3.626705, 2.083481, 14.959796], [2.520429, 0.171606, 13.37848], [14.682546, 9.743408, 16.536991], [6.943458, 0.170522, 14.958755], [12.475837, 9.748406, 13.385821], [8.048279, 9.744374, 16.537421], [0.311461, 0.169874, 14.959691], [5.839743, 9.741869, 13.378865]]}}, "notes_on_the_results": {"warnings": ["One barrier is too near zero for this method to settle the type of alignment."]}, "run_times": ["r²SCAN+rVV10 relaxation of a free sheet in VASP, on 9×9 k-points (3 atoms): 1,118 s on 16 vCPUs (AMD EPYC).", "r²SCAN and HSE06 bands of a free sheet in VASP, on 12×12 k-points, 2 runs (3 atoms): 139 to 145 s each on 16 vCPUs (Intel Xeon).", "r²SCAN bands of a free sheet with spin–orbit coupling in VASP, on 24×24 k-points, 2 runs (3 atoms): 206 to 318 s each on 16 vCPUs (AMD EPYC, Intel Xeon).", "r²SCAN+rVV10 relaxation of a free sheet in VASP, on 8×8 k-points (3 atoms): 211 s on 16 vCPUs (AMD EPYC).", "r²SCAN+rVV10 search for the stack's spacing in VASP, on 2×2 k-points (75 atoms): 2,527 s on 60 vCPUs (Intel Xeon).", "r²SCAN+rVV10 relaxation of the stack in VASP, on 2×2 k-points (75 atoms): 1,164 s on 60 vCPUs (AMD EPYC).", "r²SCAN+rVV10 energy and dipole of the stack in VASP, on 2×2 k-points (75 atoms): 1,126 s on 60 vCPUs (AMD EPYC).", "r²SCAN+rVV10 energy and dipole of the stack's lower sheet in VASP, on 2×2 k-points (39 atoms): 718 s on 60 vCPUs (Intel Xeon).", "r²SCAN+rVV10 energy and dipole of the stack's upper sheet in VASP, on 2×2 k-points (36 atoms): 470 s on 60 vCPUs (AMD EPYC)."]}